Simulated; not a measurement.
{"formula": "Y2Ga", "space_group": "I4/mcm", "property": "orbital make-up of the electronic states", "method": {"name": "r²SCAN, with Löwdin's projections of the states", "program": "our DFT code", "known_error": "In our tests on 61 crystals, our DFT code and VASP agreed within 0.05 eV on a centre and 1 point on a share nine times in ten, but another choice of orbitals often changes a share by 10 to 60% of itself, and typically moves a centre by 0.1 eV, or by 0.3 for an early metal's d and 0.7 for a metal's p."}, "notes": ["Our DFT code projects the states on free atoms' orbitals, made orthogonal by Löwdin's method, and our own script averages over energy, so counts and shares are approximate.", "The remaining notes are on the crystal's structure and ground state.", "r²SCAN can give a metal moments that are too large, or that the real one lacks, and can choose the wrong order."], "caution": "The crystal's structure or ground state is in some doubt; see the notes after the results.", "structure": {"cell": {"a": 7.147, "c": 6.435}, "sites": [["Y", "8h", 0.1765, 0.6765, 0], ["Ga", "4a", 0, 0, 0.25]], "relaxed_in": "r²SCAN", "starting_structure": "a calculated one from the Alexandria database"}, "values": {"filled_shells": null, "shares_at_the_fermi_level_percent": null}, "ground_state": {"method": "r²SCAN", "program": "our DFT code", "energy_above_hull_meV_per_atom": 60, "magnetic_order": "antiferromagnetic"}, "notes_on_the_results": {"notes": ["A run for this analysis departs from the ground state's: the energy differs by over 25 meV per atom. So one of the two isn't converged, or they are in different states. For that reason its figures, which follow, don't count as the crystal's values. Filled states per atom, of the shells that this analysis covers, with their centre, and in brackets their mean energies around the 10% and the 90% mark: Y 4d, 1.9 electrons at −1.11 eV (−4.32 to −0.09); Ga 4s, 1.2 electrons at −6.11 eV (−7.25 to −3.57); Ga 4p, 2.5 electrons at −1.58 eV (−3.81 to −0.42). Energies are from the Fermi level, and states are counted down to −17 eV. A shell may have gaps between its marks, and a little weight in a distant band can pull either one far out. The d shell of Y is wide enough to take in part of its neighbours' states, so its count can be too high.", "A run for this analysis departs from the ground state's: the energy differs by over 25 meV per atom. So one of the two isn't converged, or they are in different states. For that reason its figures, which follow, don't count as the crystal's values. States at the Fermi level, per eV and per atom of each element: Y 4d 0.909, Ga 4s 0.013 and Ga 4p 0.195. So the states there are 82% Y 4d, 1% Ga 4s, 9% Ga 4p and 8% in other orbitals. The d shell of Y is wide enough to take in part of its neighbours' states, so its share can be too high. All the states, of both spins, per eV and atom: 0.738 at the Fermi level. Below it they average 1.453 over 0.3 eV and 0.986 over 1.5 eV, and above it 1.063 and 0.936. Averaged over about 0.1 eV, the curve that gives those means has 1.433 at its own Fermi level, so the figures at the Fermi level depend much on how the states are smeared and sampled. Within 1.5 eV of the Fermi level, and averaged over about 0.1 eV, that density is highest (1.59) at −0.10 eV, and stays above half of that from −0.53 to +0.93 eV. It is lowest (0.49) at −1.40 eV.", "The remaining notes are on the crystal's structure and ground state.", "Another structure of this formula, one built by analogy with a form of Y₂Al, in space group Pnma, lies 23 meV per atom below the crystal."]}, "run_times": {"this_property": ["Our DFT code, r²SCAN single point with density of states, 4 runs (6 atoms, 14×14×14 k-mesh for the density of states, spin-polarised): from 85 s (8×8×8 k-mesh) to 3.0 min (11×11×11 k-mesh) on 16 vCPUs, summing to 7.4 min."]}}